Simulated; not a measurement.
{"case": "Al in place of Ga or In at the interface of In₀.₂₅Ga₀.₇₅As on GaAs(001)", "method": "The results below are calculated by density functional theory, and not measured. Each follows the name of its functional. The learned potential PET-MAD relaxed 109 starting structures. From its lowest, r²SCAN in our DFT code (PAW, 500 eV, Gaussian smearing of 0.1 eV) relaxed 10 to 0.02 eV/Å on a shifted 3×3 k-mesh, and gave the listed sites' values on 5×5. The cell keeps the clean superlattice's size. HSE06, also in our DFT code, ran on the whole cell at r²SCAN's structures. Its value is its difference from r²SCAN on 2×2, added to r²SCAN's. Taking that on 2×2 with another shift instead moves the energies and shifts that are given by up to 0.01 eV. Band edges are the bulk crystal's in the same functional, placed in the cell by the potential at its atoms. For the lower density, only each region's lowest site, and any undistorted rival of a distorted one, were relaxed again by r²SCAN in a wider cell, with spin where they had it and values on 3×3. The meshes leave a change of under about 0.03 eV between the densities unresolved. A site has spin only where a moment is given. Nothing has spin–orbit coupling.", "check_against_measurements": "Eight partition energies, of B, P and As between Si or Ge and SiGe and of Be and Zn at junctions on GaAs and InP, were compared with values worked out from measured concentrations, after scaling to the measured alloy where that differed. r²SCAN had the preferred side right in all eight and missed them by 0.05 eV (root mean square), and HSE06 by 0.07 eV, against 0.12 eV for guessing no preference. Arsenic was tested only against Ge, and the values on Si are means over two ordered alloys, of which that with 25% Ge gave P no preference. No measurement tested the segregation energies to the interface itself, the shifts, the offsets, any interstitial, any other dopant or host, or any other sort of junction.", "numerical_checks": "In 13 cases at such junctions, r²SCAN single points in VASP came within 0.02 eV of our DFT code's for one segregation energy each and any shift, and a finer k-mesh moved those by up to 0.02 eV. A longer search found no lower site for that energy. In eight more, with Li, Na, Cu, Br, Tl, Pb, Sc and Cd, r²SCAN in VASP came within 0.03 eV.", "limits": "This is one ordered interface at 0 K, with one dopant atom in each cell. It has no steps, dislocations, vacancies, clusters or second phases, which can dominate a real sample, and nothing tests whether so much of the dopant would dissolve.", "interface": "Calculated figures here are r²SCAN's, unless another method is named. The cell is a coherent (001) superlattice of 28 Å of GaAs and 29 Å of In₀.₂₅Ga₀.₇₅As, in the zinc-blende structure, at r²SCAN's lattice constant of GaAs (a = 5.667 Å). The In₀.₂₅Ga₀.₇₅As is compressed by 2.0% in the plane. The In₀.₂₅Ga₀.₇₅As is an ordered stand-in for the random alloy, in which every As has one In and three Ga neighbours. Its cation planes are alternately half In and pure Ga, and the boundary is taken at the plane of Ga before the first with In. The atoms and the period were relaxed in r²SCAN from the ideal lattice's sites. No intermixed or stepped interface was tried, and there are no dislocations.", "definitions": "The segregation energy is that of the cell with Al on the lowest site found at the interface, less that with it on the lowest found in one side's interior, both in place of Ga or In. It is negative where the dopant prefers the interface, which reaches from about 3.5 Å under the boundary to 3.7 Å over it. The boundary is the height at which GaAs, below, meets In₀.₂₅Ga₀.₇₅As. The energies in sites count from that lowest site at the interface. Every cell is neutral and has one dopant, so in an interior too the dopants form a sheet. Its carriers can pass to the other side, 1 to 2 nm away, so that reference isn't a bulk crystal's at a set Fermi level. The shift is the rise that the dopant gives to the bands of In₀.₂₅Ga₀.₇₅As against those of GaAs, from the electrostatic potential at each side's deep atoms, followed along its slope to the boundary. Only one of the cell's two interfaces is doped. An offset is the edge of In₀.₂₅Ga₀.₇₅As less that of GaAs. Sites that replace different atoms are compared at the chemical potentials that the crystals GaAs and InGa₃As₄ set. It wasn't tried in place of As or as an interstitial, where it may lie lower.", "dopant_density_in_1e14_per_cm2": 1.56, "segregation_energy_eV": {"from the interior of GaAs": {"r2SCAN": -0.03, "HSE06": -0.03}, "from the interior of In₀.₂₅Ga₀.₇₅As": {"r2SCAN": 0.0, "HSE06": 0.0}}, "band_offset_shift_eV": {"r2SCAN": 0.0, "HSE06": 0.0}, "lowest_site_at_the_interface": {"relaxed_in": "r2SCAN", "place": "the second atomic layer of In₀.₂₅Ga₀.₇₅As", "sort": "in place of Ga", "height_over_the_boundary_A": 3.0, "neighbours": "4 As at 2.45 Å", "replaces_atom": 87}, "partition_energy_eV": {"inside In₀.₂₅Ga₀.₇₅As less inside GaAs": {"r2SCAN": -0.04, "HSE06": -0.03}}, "band_offsets_eV": {"r2SCAN": {"clean": {"valence": 0.11, "conduction": -0.23}, "doped": {"valence": 0.11, "conduction": -0.23}}, "HSE06": {"clean": {"valence": 0.12, "conduction": -0.25}, "doped": {"valence": 0.12, "conduction": -0.25}}}, "at_a_lower_density_in_r2SCAN": {"dopant_density_in_1e14_per_cm2": 0.78, "segregation_energy_eV": {"from the interior of GaAs": -0.03, "from the interior of In₀.₂₅Ga₀.₇₅As": 0.0}, "band_offset_shift_eV": 0.0, "neighbours_at_the_interface": "4 As at 2.45 Å"}, "sites": [{"relaxed_in": "r2SCAN", "place": "the interior of GaAs", "sort": "in place of Ga", "height_over_the_boundary_A": -14.2, "neighbours": "4 As at 2.45 Å", "replaces_atom": 37, "counts_as_the_interface": false, "energy_eV": {"r2SCAN": 0.03, "HSE06": 0.03}}, {"relaxed_in": "r2SCAN", "place": "the seventh atomic layer of GaAs", "sort": "in place of Ga", "height_over_the_boundary_A": -8.5, "neighbours": "4 As at 2.45 Å", "replaces_atom": 55, "counts_as_the_interface": false, "energy_eV": {"r2SCAN": 0.03}}, {"relaxed_in": "r2SCAN", "place": "the third atomic layer of GaAs", "sort": "in place of Ga", "height_over_the_boundary_A": -2.8, "neighbours": "4 As at 2.46 Å", "replaces_atom": 71, "counts_as_the_interface": true, "energy_eV": {"r2SCAN": 0.03}, "band_offset_shift_eV": {"r2SCAN": 0.0}}, {"relaxed_in": "r2SCAN", "place": "the first atomic layer of GaAs", "sort": "in place of Ga", "height_over_the_boundary_A": 0.0, "neighbours": "4 As at 2.45 Å", "replaces_atom": 77, "counts_as_the_interface": true, "energy_eV": {"r2SCAN": 0.02, "HSE06": 0.02}, "band_offset_shift_eV": {"r2SCAN": -0.01, "HSE06": 0.0}}, {"relaxed_in": "r2SCAN", "place": "the second atomic layer of In₀.₂₅Ga₀.₇₅As", "sort": "in place of In", "height_over_the_boundary_A": 2.9, "neighbours": "4 As at 2.45 to 2.46 Å", "replaces_atom": 85, "counts_as_the_interface": true, "energy_eV": {"r2SCAN": 0.06}, "band_offset_shift_eV": {"r2SCAN": 0.0}}, {"relaxed_in": "r2SCAN", "place": "the second atomic layer of In₀.₂₅Ga₀.₇₅As", "sort": "in place of Ga", "height_over_the_boundary_A": 3.0, "neighbours": "4 As at 2.45 Å", "replaces_atom": 87, "counts_as_the_interface": true, "energy_eV": {"r2SCAN": 0.0, "HSE06": 0.0}, "band_offset_shift_eV": {"r2SCAN": 0.0, "HSE06": 0.0}}, {"relaxed_in": "r2SCAN", "place": "the interior of In₀.₂₅Ga₀.₇₅As", "sort": "in place of Ga", "height_over_the_boundary_A": 11.8, "neighbours": "4 As at 2.45 Å", "replaces_atom": 109, "counts_as_the_interface": false, "energy_eV": {"r2SCAN": 0.0}}, {"relaxed_in": "r2SCAN", "place": "the interior of In₀.₂₅Ga₀.₇₅As", "sort": "in place of Ga", "height_over_the_boundary_A": 14.7, "neighbours": "4 As at 2.46 Å", "replaces_atom": 119, "counts_as_the_interface": false, "energy_eV": {"r2SCAN": 0.0, "HSE06": 0.0}}], "change_in_an_electrons_potential_energy": {"about": "In r²SCAN, with the dopant on that lowest site: the median over the other atoms in slices of 4 Å, against the deep atoms of GaAs.", "height_over_the_boundary_A": [-26, -22, -18, -14, -10, -6, -2, 1, 6, 10, 14, 18, 22, 26, 29], "eV": [0.0, 0.0, 0.0, 0.0, 0.0, 0.0, 0.0, 0.0, 0.0, 0.0, 0.0, 0.0, 0.0, 0.0, 0.0]}, "structures": {"about": "Cartesian positions in Å, both relaxed in r²SCAN. The doped one has the lowest site at the interface, and began from PET-MAD's relaxed structure. Atoms count from 1.", "cell": [[8.0147, 0.0, 0.0], [0.0, 8.0147, 0.0], [0.0, 0.0, 57.7388]], "boundary_z": 27.62, "clean": ["As 4.007 2.028 0.699", "As -0.001 6.035 0.699", "As 4.007 5.987 0.699", "As -0.001 1.980 0.699", "Ga -0.001 0.000 2.137", "Ga 4.007 4.008 2.137", "Ga 4.007 0.000 2.095", "Ga -0.001 4.007 2.095", "As 2.012 0.000 3.533", "As 6.020 4.007 3.533", "As 6.001 0.000 3.533", "As 1.994 4.007 3.533", "Ga 2.003 2.004 4.950", "Ga 6.010 6.011 4.950", "Ga 2.003 6.011 4.950", "Ga 6.011 2.004 4.950", "As 4.007 2.006 6.367", "As 0.000 6.014 6.367", "As 4.007 6.008 6.367", "As 0.000 2.001 6.367", "Ga 0.000 0.000 7.786", "Ga 4.007 4.007 7.786", "Ga 4.007 0.000 7.781", "Ga -0.001 4.007 7.781", "As 2.004 0.000 9.200", "As 6.011 4.007 9.201", "As 6.010 0.000 9.201", "As 2.002 4.007 9.201", "Ga 2.003 2.003 10.618", "Ga 6.010 6.011 10.617", "Ga 2.003 6.011 10.617", "Ga 6.011 2.004 10.618", "As 4.007 2.003 12.034", "As 0.000 6.011 12.034", "As 4.007 6.010 12.034", "As 0.000 2.003 12.034", "Ga 0.000 0.000 13.451", "Ga 4.007 4.007 13.451", "Ga 4.007 -0.001 13.451", "Ga 0.000 4.007 13.451", "As 2.003 -0.001 14.868", "As 6.010 4.007 14.868", "As 6.011 0.000 14.868", "As 2.004 4.007 14.868", "Ga 2.003 2.003 16.285", "Ga 6.011 6.011 16.285", "Ga 2.003 6.010 16.285", "Ga 6.011 2.003 16.285", "As 4.007 2.002 17.702", "As 0.000 6.009 17.702", "As 4.007 6.011 17.702", "As 0.000 2.004 17.702", "Ga 0.000 -0.001 19.116", "Ga 4.007 4.007 19.117", "Ga 4.007 -0.001 19.121", "Ga 0.000 4.006 19.121", "As 2.001 -0.001 20.536", "As 6.008 4.007 20.536", "As 6.013 -0.001 20.536", "As 2.006 4.006 20.536", "Ga 2.003 2.003 21.953", "Ga 6.011 6.010 21.953", "Ga 2.003 6.010 21.952", "Ga 6.010 2.003 21.953", "As 4.007 1.994 23.369", "As -0.001 6.001 23.369", "As 4.007 6.020 23.369", "As -0.001 2.012 23.369", "Ga -0.001 -0.001 24.765", "Ga 4.007 4.007 24.765", "Ga 4.006 0.000 24.808", "Ga -0.001 4.007 24.808", "As 1.979 0.000 26.203", "As 5.986 4.007 26.203", "As 6.034 -0.001 26.203", "As 2.027 4.007 26.203", "Ga 2.003 2.003 27.622", "Ga 6.010 6.011 27.622", "Ga 2.002 6.011 27.622", "Ga 6.010 2.003 27.622", "As 4.006 1.900 29.031", "As -0.001 5.907 29.031", "As 4.006 6.116 29.031", "As -0.001 2.108 29.031", "In -0.002 0.000 30.529", "In 4.005 4.008 30.529", "Ga 4.006 0.001 30.583", "Ga -0.002 4.008 30.583", "As 2.067 0.001 32.084", "As 6.074 4.008 32.084", "As 5.945 0.001 32.084", "As 1.937 4.008 32.084", "Ga 2.002 2.005 33.498", "Ga 6.009 6.012 33.498", "Ga 2.002 6.012 33.497", "Ga 6.009 2.004 33.498", "As 4.006 1.923 34.911", "As -0.002 5.930 34.911", "As 4.005 6.093 34.911", "As -0.002 2.086 34.911", "In -0.001 0.001 36.434", "In 4.006 4.009 36.435", "Ga 4.006 0.001 36.441", "Ga -0.002 4.008 36.442", "As 2.079 0.001 37.966", "As 6.086 4.008 37.966", "As 5.934 0.001 37.965", "As 1.926 4.008 37.966", "Ga 2.003 2.005 39.379", "Ga 6.010 6.012 39.380", "Ga 2.002 6.012 39.379", "Ga 6.010 2.004 39.379", "As 4.006 1.927 40.793", "As -0.001 5.934 40.793", "As 4.006 6.090 40.793", "As -0.001 2.083 40.793", "In 0.000 0.001 42.320", "In 4.008 4.008 42.320", "Ga 4.007 0.001 42.320", "Ga 0.000 4.008 42.320", "As 2.081 0.001 43.848", "As 6.089 4.008 43.848", "As 5.933 0.001 43.847", "As 1.925 4.008 43.847", "Ga 2.003 2.005 45.261", "Ga 6.011 6.012 45.262", "Ga 2.003 6.012 45.261", "Ga 6.010 2.004 45.261", "As 4.007 1.928 46.675", "As 0.000 5.936 46.675", "As 4.007 6.088 46.675", "As 0.000 2.080 46.675", "In 0.000 0.001 48.206", "In 4.008 4.008 48.207", "Ga 4.007 0.001 48.199", "Ga 0.000 4.008 48.199", "As 2.085 0.001 49.730", "As 6.093 4.008 49.730", "As 5.930 0.000 49.729", "As 1.923 4.008 49.730", "Ga 2.004 2.004 51.143", "Ga 6.011 6.012 51.143", "Ga 2.004 6.011 51.143", "Ga 6.011 2.004 51.143", "As 4.007 1.939 52.557", "As 0.000 5.947 52.557", "As 4.007 6.076 52.557", "As 0.000 2.068 52.557", "In 0.000 0.000 54.111", "In 4.007 4.007 54.112", "Ga 4.007 0.000 54.058", "Ga 0.000 4.007 54.058", "As 2.108 0.000 55.610", "As 6.115 4.007 55.610", "As 5.906 0.000 55.609", "As 1.899 4.008 55.610", "Ga 2.003 2.004 57.019", "Ga 6.011 6.011 57.019", "Ga 2.003 6.011 57.019", "Ga 6.010 2.004 57.019"], "doped": ["As 4.006 2.047 0.686", "As -0.001 6.055 0.686", "As 4.006 6.007 0.686", "As -0.001 1.999 0.686", "Ga -0.001 0.020 2.124", "Ga 4.006 4.027 2.124", "Ga 4.006 0.020 2.081", "Ga -0.001 4.027 2.081", "As 2.012 0.020 3.519", "As 6.020 4.027 3.519", "As 6.001 0.020 3.519", "As 1.993 4.027 3.519", "Ga 2.003 2.023 4.936", "Ga 6.010 6.031 4.936", "Ga 2.003 6.031 4.936", "Ga 6.010 2.023 4.936", "As 4.007 2.026 6.353", "As -0.001 6.033 6.353", "As 4.007 6.028 6.353", "As -0.001 2.021 6.353", "Ga 0.000 0.020 7.772", "Ga 4.007 4.027 7.772", "Ga 4.007 0.020 7.767", "Ga 0.000 4.027 7.767", "As 2.004 0.020 9.187", "As 6.012 4.027 9.187", "As 6.009 0.020 9.187", "As 2.002 4.027 9.187", "Ga 2.003 2.023 10.603", "Ga 6.011 6.031 10.603", "Ga 2.003 6.031 10.603", "Ga 6.011 2.023 10.603", "As 4.007 2.023 12.020", "As 0.000 6.031 12.020", "As 4.007 6.030 12.020", "As 0.000 2.023 12.020", "Ga 0.000 0.020 13.437", "Ga 4.007 4.027 13.437", "Ga 4.007 0.020 13.437", "Ga 0.000 4.027 13.437", "As 2.003 0.020 14.854", "As 6.011 4.027 14.854", "As 6.011 0.020 14.854", "As 2.004 4.027 14.854", "Ga 2.004 2.023 16.271", "Ga 6.011 6.031 16.271", "Ga 2.004 6.031 16.271", "Ga 6.011 2.023 16.271", "As 4.007 2.022 17.687", "As 0.000 6.030 17.688", "As 4.007 6.032 17.687", "As 0.000 2.024 17.687", "Ga 0.000 0.020 19.102", "Ga 4.007 4.027 19.102", "Ga 4.007 0.020 19.106", "Ga 0.000 4.027 19.107", "As 2.001 0.020 20.521", "As 6.008 4.027 20.521", "As 6.014 0.020 20.521", "As 2.006 4.027 20.521", "Ga 2.004 2.023 21.938", "Ga 6.011 6.031 21.938", "Ga 2.004 6.031 21.938", "Ga 6.011 2.023 21.938", "As 4.007 2.014 23.355", "As 0.000 6.022 23.354", "As 4.007 6.041 23.355", "As 0.000 2.032 23.354", "Ga 0.000 0.020 24.751", "Ga 4.008 4.027 24.751", "Ga 4.008 0.020 24.794", "Ga 0.000 4.027 24.791", "As 1.980 0.020 26.190", "As 5.989 4.027 26.187", "As 6.035 0.020 26.190", "As 2.025 4.027 26.187", "Ga 2.002 2.026 27.606", "Ga 6.012 6.029 27.607", "Ga 2.002 6.029 27.607", "Ga 6.013 2.026 27.607", "As 4.007 1.916 29.014", "As -0.001 5.929 29.020", "As 4.007 6.139 29.015", "As 0.000 2.126 29.020", "In -0.001 0.020 30.525", "In 4.006 4.027 30.511", "Al 4.006 0.021 30.567", "Ga -0.001 4.028 30.569", "As 2.073 0.020 32.075", "As 6.073 4.028 32.070", "As 5.940 0.020 32.075", "As 1.939 4.028 32.070", "Ga 2.001 2.025 33.487", "Ga 6.011 6.030 33.487", "Ga 2.001 6.030 33.487", "Ga 6.012 2.025 33.487", "As 4.006 1.943 34.899", "As -0.002 5.948 34.901", "As 4.006 6.113 34.899", "As -0.001 2.106 34.901", "In -0.002 0.020 36.423", "In 4.005 4.028 36.423", "Ga 4.006 0.021 36.429", "Ga -0.002 4.028 36.432", "As 2.078 0.020 37.953", "As 6.084 4.027 37.954", "As 5.933 0.020 37.953", "As 1.926 4.027 37.954", "Ga 2.001 2.023 39.367", "Ga 6.009 6.031 39.368", "Ga 2.001 6.031 39.367", "Ga 6.009 2.023 39.367", "As 4.005 1.946 40.781", "As -0.002 5.953 40.781", "As 4.005 6.109 40.781", "As -0.002 2.101 40.781", "In -0.002 0.020 42.308", "In 4.005 4.027 42.308", "Ga 4.005 0.020 42.308", "Ga -0.002 4.027 42.308", "As 2.079 0.020 43.836", "As 6.087 4.027 43.835", "As 5.931 0.020 43.835", "As 1.924 4.027 43.835", "Ga 2.002 2.024 45.249", "Ga 6.009 6.031 45.249", "Ga 2.002 6.031 45.249", "Ga 6.009 2.024 45.249", "As 4.005 1.948 46.663", "As -0.002 5.955 46.663", "As 4.005 6.107 46.663", "As -0.002 2.099 46.663", "In -0.002 0.020 48.194", "In 4.006 4.027 48.194", "Ga 4.005 0.020 48.186", "Ga -0.002 4.027 48.186", "As 2.083 0.020 49.717", "As 6.091 4.027 49.717", "As 5.928 0.020 49.717", "As 1.920 4.027 49.717", "Ga 2.002 2.023 51.130", "Ga 6.009 6.031 51.130", "Ga 2.002 6.031 51.130", "Ga 6.009 2.023 51.130", "As 4.006 1.959 52.544", "As -0.002 5.967 52.544", "As 4.006 6.095 52.544", "As -0.002 2.087 52.544", "In -0.001 0.020 54.099", "In 4.006 4.027 54.099", "Ga 4.006 0.020 54.044", "Ga -0.001 4.027 54.044", "As 2.107 0.020 55.596", "As 6.114 4.027 55.596", "As 5.905 0.020 55.596", "As 1.898 4.027 55.596", "Ga 2.002 2.023 57.006", "Ga 6.010 6.031 57.006", "Ga 2.002 6.031 57.006", "Ga 6.010 2.023 57.006"]}, "run_times": ["r²SCAN relaxation in our DFT code, 11 runs (160 atoms): 259 to 656 s each on 16 vCPUs (AMD EPYC).", "search of the dopant's sites with the learned potential PET-MAD (160 atoms): 225 s on 16 vCPUs (AMD EPYC).", "r²SCAN single point in our DFT code, 12 runs (2 to 160 atoms): 5 to 134 s each on 16 vCPUs (AMD EPYC).", "r²SCAN single point in our DFT code, 13 runs (160 to 320 atoms): 165 to 781 s each on 32 vCPUs (AMD EPYC).", "HSE06 single point in our DFT code, 10 runs (160 atoms): 143 to 242 s each on 32 vCPUs (AMD EPYC, Intel Xeon).", "r²SCAN relaxation in our DFT code, 4 runs (320 atoms): 176 to 390 s each on 32 vCPUs (AMD EPYC).", "r²SCAN band edges of a bulk crystal in our DFT code, 4 runs (2 to 8 atoms): 2 to 16 s each on 16 vCPUs (AMD EPYC).", "HSE06 band edges of a bulk crystal in our DFT code, 2 runs (2 to 8 atoms): 8 to 35 s each on 16 vCPUs (AMD EPYC)."]}